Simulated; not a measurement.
{"formula": "TiNiGe2", "space_group": "P4/nmm", "property": "orbital make-up of the electronic states", "method": {"name": "r²SCAN, with Löwdin's projections of the states", "program": "our DFT code", "known_error": "In our tests on 61 crystals, our DFT code and VASP agreed within 0.05 eV on a centre and 1 point on a share nine times in ten, but another choice of orbitals often changes a share by 10 to 60% of itself, and typically moves a centre by 0.1 eV, or by 0.3 for an early metal's d and 0.7 for a metal's p."}, "notes": ["Our DFT code projects the states on free atoms' orbitals, made orthogonal by Löwdin's method, and our own script averages over energy, so counts and shares are approximate.", "A shell's centre is the mean energy of the middle 80% of its filled states, over all its element's atoms, and its marks are the means around their 10% and 90% points. Its count includes its share of the bonds, so a formally empty shell has one too.", "Energies are from the Fermi level, and states are counted down to −12 eV, or −17 for Ti 3d, Ge 4s and Ge 4p. A shell may have gaps between its marks, so its centre is a mean and needn't be a level. Weight in a distant band can pull a mark far out, and the centre too.", "Densities of states are of both spins, and are converged to about 5%, except beside narrow peaks and in dips. Those at the Fermi level are averaged over about 0.1 eV, so beside a steep edge they take in its tail.", "The rest of the states lies in shells that aren't named, such as most elements' outer s, or in no orbital, as between the atoms. Most metals' empty p shells aren't projected on, so their neighbours' counts and shares take in part of that weight."], "caution": "The crystal's structure or ground state is in some doubt; see the notes after the results.", "values": {"filled_shells": {"Ti 3d": {"electrons_per_atom": 3.0, "centre_eV": -1.96, "lower_mark_eV": -5.9, "upper_mark_eV": -0.3}, "Ni 3d": {"electrons_per_atom": 8.8, "centre_eV": -2.41, "lower_mark_eV": -4.1, "upper_mark_eV": -1.1}, "Ge 4s": {"electrons_per_atom": 1.4, "centre_eV": -9.01, "lower_mark_eV": -11.7, "upper_mark_eV": -3.7}, "Ge 4p": {"electrons_per_atom": 2.9, "centre_eV": -3.73, "lower_mark_eV": -8.1, "upper_mark_eV": -1.1}}, "states_at_the_fermi_level_per_eV_per_atom": 0.63, "mean_states_per_eV_per_atom_in_ranges_from_the_fermi_level": {"−1.5 to 0 eV": 0.68, "−0.3 to 0 eV": 0.55, "0 to 0.3 eV": 0.6, "0 to 1.5 eV": 0.46}, "shares_at_the_fermi_level_percent": {"Ti 3d": 50, "Ni 3d": 25, "Ge 4p": 19, "Ge 4s": 2, "the rest": 4}, "states_at_the_fermi_level_per_eV_per_atom_of_its_element": {"Ti 3d": 1.26, "Ni 3d": 0.62, "Ge 4s": 0.029, "Ge 4p": 0.24}}, "structure": {"origin_choice": 2, "cell": {"a": 3.68, "c": 8.563}, "sites": [["Ti", "2c", 0.25, 0.25, 0.2599], ["Ni", "2a", 0.75, 0.25, 0], ["Ge", "2b", 0.75, 0.25, 0.5], ["Ge", "2c", 0.25, 0.25, 0.8248]], "relaxed_in": "r²SCAN", "starting_structure": "a calculated one from the Alexandria database"}, "ground_state": {"method": "r²SCAN", "program": "our DFT code", "energy_above_hull_meV_per_atom": 122, "magnetic_order": "ferromagnetic", "kind_of_order_is_decided_in_this_method": false}, "notes_on_the_results": {"notes": ["Within 1.5 eV of the Fermi level the density of states, per eV and atom and averaged over about 0.1 eV, is highest (1.23) at the lower end of that range. Within 1.5 eV of the Fermi level it is lowest (0.22) at +1.20 eV.", "The remaining notes are on the crystal's structure and ground state.", "The magnetic order is undecided, since the lowest states are too close to rank with confidence. DFT often gives a metal weak moments that the real one lacks, so this one's may not be real."]}, "run_times": {"this_property": ["Our DFT code, r²SCAN single point with density of states (8 atoms, 400 k-points, 2,592-point k-mesh for the density of states, spin-polarised): 39 s on 16 vCPUs (AMD EPYC)."]}}